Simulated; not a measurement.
{"formula": "FeAsS", "space_group": "Pmn2_1", "property": "orbital make-up of the electronic states", "method": {"name": "r²SCAN, with Löwdin's projections of the states", "program": "our DFT code", "known_error": "In our tests on 61 crystals, our DFT code and VASP agreed within 0.05 eV on a centre and 1 point on a share nine times in ten, but another choice of orbitals often changes a share by 10 to 60% of itself, and typically moves a centre by 0.1 eV, or by 0.3 for an early metal's d and 0.7 for a metal's p."}, "notes": ["Our DFT code projects the states on free atoms' orbitals, made orthogonal by Löwdin's method, and our own script averages over energy, so counts and shares are approximate.", "A shell's centre is the mean energy of the middle 80% of its filled states, over all its element's atoms, and its marks are the means around their 10% and 90% points. Its count includes its share of the bonds, so a formally empty shell has one too.", "Energies are from the Fermi level, and states are counted down to −12 eV, or −17 for As 4s, As 4p and S 3p. A shell may have gaps between its marks, so its centre is a mean and needn't be a level. Weight in a distant band can pull a mark far out, and the centre too.", "Densities of states are of both spins, and are converged to about 5%, except beside narrow peaks and in dips. Those at the Fermi level are averaged over about 0.1 eV, so beside a steep edge they take in its tail.", "The rest of the states lies in shells that aren't named, such as most elements' outer s, or in no orbital, as between the atoms. Most metals' empty p shells aren't projected on, so their neighbours' counts and shares take in part of that weight.", "The remaining notes are on the crystal's structure and ground state.", "r²SCAN can give a metal moments that are too large, or that the real one lacks, and can choose the wrong order."], "caution": "The crystal's structure or ground state is in some doubt; see the notes after the results.", "structure": {"cell": {"a": 3.235, "b": 5.696, "c": 4.794}, "sites": [["Fe", "2a", 0, 0.2365, 0], ["As", "2a", 0, 0.6174, 0.1851], ["S", "2a", 0, 0.8789, 0.807]], "relaxed_in": "r²SCAN", "starting_structure": "a calculated one from the Open Quantum Materials Database"}, "values": {"filled_shells": {"Fe 3d": {"electrons_per_atom": 6.9, "centre_eV": -2.31, "lower_mark_eV": -4.9, "upper_mark_eV": -0.9}, "As 4s": {"electrons_per_atom": 1.7, "centre_eV": -11.46, "lower_mark_eV": -14.5, "upper_mark_eV": -6.8}, "As 4p": {"electrons_per_atom": 3.3, "centre_eV": -4.17, "lower_mark_eV": -8.8, "upper_mark_eV": -1.7}, "S 3p": {"electrons_per_atom": 4.4, "centre_eV": -4.98, "lower_mark_eV": -7.8, "upper_mark_eV": -2.2}}, "states_at_the_fermi_level_per_eV_per_atom": 0.086, "mean_states_per_eV_per_atom_in_ranges_from_the_fermi_level": {"−1.5 to 0 eV": 0.55, "−0.3 to 0 eV": 0.076, "0 to 0.3 eV": 0.2, "0 to 1.5 eV": 0.54}, "shares_at_the_fermi_level_percent": {"Fe 3d": 49, "S 3p": 31, "As 4p": 17, "the rest": 3}, "states_at_the_fermi_level_per_eV_per_atom_of_its_element": {"Fe 3d": 0.13, "As 4s": 0.0, "As 4p": 0.044, "S 3p": 0.08}}, "ground_state": {"method": "r²SCAN", "program": "our DFT code", "energy_above_hull_meV_per_atom": 15, "magnetic_order": "antiferromagnetic"}, "notes_on_the_results": {"notes": ["Within 1.5 eV of the Fermi level the density of states, per eV and atom and averaged over about 0.1 eV, is highest (1.20) at −1.00 eV. Within 1.5 eV of the Fermi level it is lowest (0.062) at −0.10 eV.", "The remaining notes are on the crystal's structure and ground state.", "Another structure of this formula, a measured one (COD 9016639) in space group P2_1/c, lies 10 meV per atom below the crystal."]}, "run_times": {"this_property": ["Our DFT code, r²SCAN single point with density of states (6 atoms, 528 k-points, 3,360-point k-mesh for the density of states, spin-polarised): 2.5 min on 16 vCPUs (Intel Xeon)."]}}